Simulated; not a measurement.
{"formula": "FeAm4OS6", "space_group": "P6_3mc", "property": "electric field gradients and quadrupole couplings", "method": {"name": "r²SCAN", "program": "dft", "known_error": "In our tests on 74 crystals, none a known magnet or with a U, 83 quadrupole couplings lay typically 10% from the measured ones, but small ones can be far off, and in four salts with nearly degenerate d orbitals Fe's Mössbauer splittings were mostly 1.6 to 3 times too large."}, "notes": ["The gradients are for atoms at rest. Vzz is the tensor's principal value of largest size. A coupling is the size of eQVzz/h, for the isotope's tabulated quadrupole moment Q (Stone, IAEA, INDC(NDS)-0833, 2021). A site's number counts its element's sites in the structure's order.", "Spin–orbit coupling is left out, which can move the gradients at and beside Am. In our tests it moved some heavy elements' by next to nothing, and Bi's in Bi₂Se₃ by over half.", "The gradients are those of the magnetic state, whose order, uneven filling of the orbitals or slight distortion can give a site a gradient or an asymmetry that the structure's symmetry forbids. Where it makes a site's atoms differ, the largest is given. An NQR line leaves out the hyperfine field of that order, which would split it.", "The remaining notes are on the crystal's structure and ground state.", "Nearly all the compounds of Am from which the hull is built are copies of like elements' compounds, so a missing competing phase is likelier than usual.", "A partly filled 5f shell has several states in r²SCAN, and a calculation can end in one that is up to 0.1 eV per atom above the lowest, with another gap and another ranking of the magnetic orders. In our tests against measurement, r²SCAN bound trivalent americium too weakly, by about 0.8 eV for each Am atom, and tetravalent by 0.4. So it can make americium divalent where it really isn't.", "The ground state's moments on americium are the spins alone, without the orbital moments that spin–orbit coupling brings. In trivalent americium, the usual kind, the orbital moment cancels the spin, so americium may really have no moment.", "r²SCAN puts the filled 5f levels of americium too high and the empty ones too low, which can close a gap, and then makes its magnetic order unreliable.", "Without a U, r²SCAN can turn an insulating sulfide or selenide with moments into a metal, as r²SCAN did GaV₄S₈ in our tests, though most such metals had no gap in HSE06 either.", "r²SCAN can give a metal moments that are too large, or that the real one lacks, and can choose the wrong order."], "caution": "Some of these results are doubtful; see the notes after them.", "structure": {"cell": {"a": 9.241, "c": 6.609}, "sites": [["Fe", "2a", 0, 0, 0], ["Am", "2b", "1/3", "2/3", 0.2159], ["Am", "6c", 0.1984, 0.8016, 0.6852], ["O", "2b", "1/3", "2/3", 0.5659], ["S", "6c", 0.1207, 0.8793, 0.2887], ["S", "6c", 0.4706, 0.5294, 0.9646]], "relaxed_in": "r²SCAN", "starting_structure": "a guess, made by putting other elements into another crystal's structure, with its cell estimated from like compounds, by learned potentials and a fit to DFT's volumes"}, "values": {"sites": {"Fe": {"Vzz_1e21_V_per_m2": 1.03, "asymmetry": 0.0}, "Am1": {"Vzz_1e21_V_per_m2": null}, "Am2": {"Vzz_1e21_V_per_m2": null}, "O": {"Vzz_1e21_V_per_m2": 0.56, "asymmetry": 0.0, "Vzz_axis": "along c (towards a neighbouring Am)", "isotope": "17O", "quadrupole_coupling_size_MHz": 0.348, "highest_NQR_line_MHz": 0.104}, "S1": {"Vzz_1e21_V_per_m2": -3.59, "asymmetry": 0.35, "isotope": "33S", "quadrupole_coupling_size_MHz": 6.02, "highest_NQR_line_MHz": 3.07}, "S2": {"Vzz_1e21_V_per_m2": -1.57, "asymmetry": 0.23, "isotope": "33S", "quadrupole_coupling_size_MHz": 2.64, "highest_NQR_line_MHz": 1.33}}}, "ground_state": {"method": "r²SCAN", "program": "dft", "energy_above_hull_meV_per_atom": 77, "magnetic_order": "ferrimagnetic"}, "notes_on_the_results": {"notes": ["In 10²¹ V/m², Vzz comes out as −44.6 (asymmetry 0.00) at Am1 and −30.9 (asymmetry 0.26) at Am2. That isn't given as a value, since the f shell may be partly filled, and this calculation can't be relied on for which of its orbitals are filled.", "By Löwdin's projections, O's p orbital along the axis of Vzz holds 1.60 electrons, and the two across it 1.61 each on average. These counts move charge from anions to cations, so they compare only between sites with like neighbours, and to about 0.03 electron. In our tests an imbalance of under 0.2 electron followed the gradient poorly.", "At Fe, S1 and S2, a coarser mesh of k-points may change the gradient by up to a quarter, or by 0.04 × 10²¹ V/m² where it is small.", "The remaining notes are on the crystal's structure and ground state.", "Spin–orbit coupling takes the ground state's density of states at the Fermi level from 0.90 to 1.10 per eV per atom. So large a change may come from a sharp peak, and is then unreliable."]}, "run_times": {"this_property": ["r²SCAN single point with electric field gradients, 2 runs (24 atoms, spin-polarised): 4.5 min (216 k-points) and 9.6 min (490 k-points) on 16 vCPUs (Intel Xeon).", "r²SCAN single point (24 atoms, 216 k-points, spin-polarised): 3.0 min on 16 vCPUs (Intel Xeon).", "Together these used 4.6 vCPU-hours."]}}